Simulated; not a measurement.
{"formula": "HoAl3(BO3)4", "space_group": "R32", "property": "point defect", "of": {"defect": "Dy on Ho's site"}, "method": {"name": "r²SCAN supercell at one k-point, searched from several starting structures in PBEsol, corrected for its size, and set against HSE06's band edges, with the 4f electrons of Dy held in the core, as many as Dy³⁺ has", "program": "VASP 6.6.1, with our DFT code for the band edges and the permittivity, and pydefect 0.10.1 for the correction", "known_error": "This sort of defect wasn't checked systematically, but donors' levels deeper than 0.1 eV were 0.4 eV from measured ones on average, and anion vacancies' 0.6 eV; any level at which the 4f shell of Dy gains or loses an electron is missing, and so is any charge that needs one; formation energies were 0.5 eV off for Schottky and Frenkel pairs, nearly all in halides, and a like calculation of neutral oxygen vacancies was 0.8 eV off."}, "notes": ["Charges from +2 to −2 were calculated, in a supercell of 120 atoms whose images lie 11.0 Å apart. There, at one mean-value k-point, away from Γ, VASP relaxed 15 defect structures with PBEsol, and then, with r²SCAN, the best at each charge that the defect held. A relaxation stops, often at its first step in the second functional, once it is predicted to gain under 4 meV more in the first or 8 meV in the second, and that gain is counted. One that runs out of steps may have up to 50 meV left. The size correction (after Kumagai and Oba) uses a static permittivity of 9.7 to 11.0 by axis.", "An electron that might trap itself beside it wasn't sought. Only the nearest neighbours are listed, so longer bonds may be left out.", "The remaining notes are on the crystal's structure and ground state.", "Ho is calculated as trivalent, with its 4f electrons held in the core, so their moment and levels are left out. Its PAW file is pslibrary's, regenerated with an added f projector that was set by agreement with VASP.", "The gap in r²SCAN is usually too narrow, but the 4f levels that are left out, above all Pr's and Tb's, can really lie inside a wide gap, and make the real one narrower still."], "caution": "Some of these results are doubtful; see the notes after them.", "values": {"stable_charges": null, "transition_levels": null, "formation_energy_with_fermi_level_at_valence_band_top_eV": null, "formation_energy_with_fermi_level_in_mid_gap_eV": null}, "structure": {"cell": {"a": 9.276, "c": 7.208}, "sites": [["Ho", "3a", 0, 0, 0], ["Al", "9d", 0.5556, 0, 0], ["B", "3b", 0, 0, 0.5], ["B", "9e", 0.4433, 0, 0.5], ["O", "9e", 0.5916, 0, 0.5], ["O", "9e", 0.8512, 0, 0.5], ["O", "18f", 0.033, 0.2164, 0.1872]], "relaxed_in": "r²SCAN", "starting_structure": "a measured one from the Crystallography Open Database"}, "ground_state": {"method": "r²SCAN", "program": "our DFT code", "energy_above_hull_meV_per_atom": 0, "magnetic_order_without_4f_moments": "none"}, "notes_on_the_results": {"notes": ["The band edges are HSE06's, by our DFT code, 7.5 eV apart. Aligned by the mean electrostatic potential, HSE06's valence-band top lies 0.92 eV below r²SCAN's, and its conduction-band bottom 0.28 eV above r²SCAN's, whose gap is 6.32 eV with the supercell's settings. The 4f electrons of Ho are held in the core, so any band edge, level or trapping that they would bring is left out. Unless it is said below, a deep level stays put while those edges move, so its depth changes by that edge's shift.", "The defect's levels aren't settled, since at a charge of +2 a run didn't finish or didn't settle.", "The study goes on without counting those runs of the defect, so none of the numbers below is settled. That leaves no calculated state at a charge of +2, though one there may be stable. It may lie far lower, so any formation energy below may be far too high, and any charge beyond those that were calculated is a guess. As the Fermi level rises through the gap, the defect's charge goes from +1 to 0, then −1, then −2. (+1/0) lies 1.02 eV above the valence-band top and 6.51 eV below the conduction-band bottom: its hole traps itself on a single O (one with 2 Al and 1 B neighbours). That comes from the closed shell's own orbital, counted from the band edge, which avoids the self-interaction that spreads such a carrier. This level moves with that edge, so HSE06's shift is no part of its depth. This study doesn't try the perfect crystal, which may trap a hole as deeply by itself. (0/−1) lies 6.80 eV above the valence-band top and 0.72 eV below the conduction-band bottom. (−1/−2) lies 7.00 eV above the valence-band top and 0.53 eV below the conduction-band bottom.", "At a charge of 0, it has 6 O at 2.32 Å, where Ho had 6 O at 2.31 Å. At a charge of −1, with one unpaired electron and 76% of the atoms' spin on one Ho and one B, it has 6 O at 2.28 to 2.37 Å, where Ho had 6 O at 2.31 Å. At a charge of −2, it has 6 O at 2.28 to 2.36 Å, where Ho had 6 O at 2.31 Å. At a charge of +1 the defect has the trapped hole. 73% of its orbital is on one O, with 13% in all on two more O nearby. The first O's bond to B, of 1.38 Å, lengthens by 0.04 Å, and its 2 bonds to Al, of 1.91 Å, lengthen by 0.18 Å.", "Formation energy, not settled: −0.03 eV with the Fermi level in mid-gap (−1.06 eV at the valence-band top and −1.28 eV at the conduction-band bottom), under the conditions of growth that favour the defect most, with chemical potentials, counted from the elements at 0 K, of −8.87 eV for Dy and −8.90 eV for Ho, in equilibrium with solid DyAl₃(BO₃)₄ from the Materials Project. Where the energy is below zero, the defect would form until it had moved the Fermi level.", "At a charge of +1 the defect can capture an electron from the conduction-band bottom, which frees 6.51 eV. Its luminescence isn't settled, since its levels aren't, so these numbers are only for information. The atoms then move, by 1.6 amu^½ Å in mass-weighted distance, and give 1.41 eV to phonons, so the emission peaks at 5.10 eV. Of that relaxation, 0.41 eV is the correction for the cell's size, mostly for the ions' polarisation beyond it. The motion and its forces are only those within the cell. By the forces that set off that motion, the phonons' mean energy is 98 meV, and so the Huang–Rhys factor is 14. That makes the band 0.87 eV wide at half its height in the cold, and 0.89 eV at 300 K. The two states' parabolas cross 4.6 eV up, which is the classical barrier to capture without light. Any error in HSE06's gap passes into these energies.", "At a charge of +2 at least one starting structure didn't settle, or rearranged the whole cell, and is left out. The 4f electrons of Dy are held in the core, so any band edge, level or trapping that they would bring is left out."]}, "run_times": {"this_property": ["Our DFT code, r²SCAN single point (20 atoms, 4×4×4 k-mesh): 17 s on 4 vCPUs (Intel Xeon).", "Our DFT code, HSE06 single point with band energies (20 atoms, 28 k-points, bands at 4 k-points): 47 s on 16 vCPUs (Intel Xeon).", "Our DFT code, r²SCAN single point with band energies (20 atoms, 100 k-points, bands at 4 k-points): 16 s on 4 vCPUs (Intel Xeon).", "Our DFT code, r²SCAN DFPT Γ-point phonons, permittivity and Born charges with their ground state (20 atoms, 4×4×4 k-mesh): 4.5 min on 16 vCPUs (AMD EPYC).", "pydefect, finite-size charge corrections, 17 runs: 2 to 4 s each on 4 vCPUs, summing to 41 s.", "Its runs, timed or not, include those on the perfect crystal, and any on an element, but not those behind its hull of competing phases."]}}